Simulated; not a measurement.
{"formula": "Na2In2GeS6", "space_group": "Cc", "property": "orbital make-up of the electronic states", "method": {"name": "r²SCAN+rVV10, with Löwdin's projections of the states", "program": "our DFT code", "known_error": "In our tests on 61 crystals, our DFT code and VASP agreed within 0.05 eV on a centre and 1 point on a share nine times in ten, but another choice of orbitals often changes a share by 10 to 60% of itself, and typically moves a centre by 0.1 eV, or by 0.3 for an early metal's d and 0.7 for a metal's p."}, "notes": ["Our DFT code projects the states on free atoms' orbitals, made orthogonal by Löwdin's method, and our own script averages over energy, so counts and shares are approximate.", "A shell's centre is the mean energy of the middle 80% of its filled states, over all its element's atoms, and its marks are the means around their 10% and 90% points. Its count includes its share of the bonds, so a formally empty shell has one too.", "Energies are from the valence-band top, and states are counted down to −17 eV. A shell may have gaps between its marks, so its centre is a mean and needn't be a level. Weight in a distant band can pull a mark far out, and the centre too.", "The shares of the highest filled and the lowest empty state are means over any states that are degenerate with them. Those within 0.3 eV can differ, since a flatter band nearby can outweigh that state.", "The rest of the states lies in shells that aren't named, such as most elements' outer s, or in no orbital, as between the atoms. Most metals' empty p shells aren't projected on, so their neighbours' counts and shares take in part of that weight.", "These states are calculated without spin–orbit coupling, which would split In 5p.", "The remaining notes are on the crystal's structure and ground state.", "The gap in r²SCAN+rVV10 is typically 20 to 30% too narrow, by our tests."], "structure": {"cell": {"a": 12.164, "b": 7.771, "c": 12.294, "beta": 109.05}, "sites": [["Na", "4a", 0, 0.0754, 0], ["Na", "4a", 0.2203, 0.3023, 0.6684], ["In", "4a", 0.0396, 0.4184, 0.3131], ["In", "4a", 0.3543, 0.0649, 0.0073], ["Ge", "4a", 0.2927, 0.2241, 0.2538], ["S", "4a", 0.02, 0.2758, 0.4832], ["S", "4a", 0.2156, 0.0022, 0.8099], ["S", "4a", 0.2173, 0.2526, 0.0655], ["S", "4a", 0.251, 0.4558, 0.3399], ["S", "4a", 0.4169, 0.1965, 0.626], ["S", "4a", 0.4843, 0.2294, 0.3021]], "relaxed_in": "r²SCAN+rVV10", "starting_structure": "a measured one from the Crystallography Open Database"}, "values": {"filled_shells": {"In 5s": {"electrons_per_atom": 0.9, "centre_eV": -5.68, "lower_mark_eV": -12.1, "upper_mark_eV": -3.5}, "In 5p": {"electrons_per_atom": 1.5, "centre_eV": null, "lower_mark_eV": null, "upper_mark_eV": -1.3}, "Ge 4s": {"electrons_per_atom": 1.2, "centre_eV": -9.41, "lower_mark_eV": -13.7, "upper_mark_eV": -6.2}, "Ge 4p": {"electrons_per_atom": 2.2, "centre_eV": null, "lower_mark_eV": null, "upper_mark_eV": -2.3}, "S 3p": {"electrons_per_atom": 4.7, "centre_eV": -1.61, "lower_mark_eV": -4.3, "upper_mark_eV": -0.3}}, "shares_within_0.3_eV_of_the_valence_band_top_percent": {"S 3p": 97, "the rest": 2}, "shares_within_0.3_eV_of_the_conduction_band_bottom_percent": {"S 3p": 34, "Ge 4s": 17, "In 5s": 16, "In 5p": 6, "Ge 4p": 1, "the rest": 26}, "shares_of_the_highest_filled_state_percent": {"S 3p": 97, "the rest": 2}, "shares_of_the_lowest_empty_state_percent": {"S 3p": 32, "In 5s": 17, "Ge 4s": 15, "In 5p": 7, "the rest": 28}}, "ground_state": {"method": "r²SCAN+rVV10", "program": "our DFT code", "energy_above_hull_meV_per_atom": 9, "magnetic_order": "none"}, "notes_on_the_results": {"notes": ["Part of In 5p lies far down, among the s bands, which pull its lower mark down to −12.2 eV, and can pull its centre too, which comes out at −5.00 eV, so neither is given as a value.", "Part of Ge 4p lies far down, among the s bands, which pull its lower mark down to −11.9 eV, and can pull its centre too, which comes out at −5.77 eV, so neither is given as a value."]}, "run_times": {"this_property": ["Our DFT code, r²SCAN+rVV10 single point with density of states (22 atoms, 48 k-points, 405-point k-mesh for the density of states): 96 s on 16 vCPUs (AMD EPYC)."]}}